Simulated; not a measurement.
{"material": "perovskite SrTiO₃ with 1 Ca for Sr in 8 formula units, stress-free", "wanted": "its permittivity, soft modes and gap, as a capacitor's dielectric", "series": ["perovskite SrTiO₃ with 1 M for Sr in 8 formula units, stress-free: M changes", "perovskite SrTiO₃ with n times 1 Ca for Sr, with its cations in a quasi-random order, stress-free: the share changes", "perovskite ATiO₃ with 1 Ca for A in 8 formula units, stress-free: A changes"], "method": "Plane-wave PAW DFT in VASP 6.6.1 (a patched build, r10), at 0 K and without spin, in a neutral periodic cell, Sr₇CaTi₈O₂₄. It has a cutoff of 600 eV, mostly the GW potentials, a correction for Pulay stress, and 8 k-points, moved a quarter of a step off Γ. The learned potential PET-MAD searched for distortions from 34 shaken starts, and PBEsol relaxed its lowest 3 minima and went on from the lowest. Each functional relaxed the atoms and the lattice itself, and went on downhill wherever a vibration at Γ was unstable, alone or with a strain, whose stiffness was taken from the learned potential. So only distortions with this cell's period were tried. Force constants are by central differences: along all 117 directions in PBEsol, and along the soft and polar ones (19 in r²SCAN+rVV10 and 23 in the LDA) in the others, with PBEsol's between the rest. Optical permittivities and Born charges are by perturbation theory, which VASP doesn't have for meta-GGAs. So each permittivity that is labelled r²SCAN+rVV10 has that functional's structure and forces, but PBEsol's optical part and Born charges on that structure. For fields of 1 MV/cm, the atoms are relaxed at fixed strain under the field's forces on their zero-field Born charges, with the symmetry that the field leaves. Gaps are on a finer mesh through Γ. A hybrid's is for the r²SCAN+rVV10 structure, as PBEsol's gap there plus the hybrid's change from it on a coarse mesh. The dielectric-dependent hybrid is PBE0 with its share of exact exchange set to 1 over PBEsol's mean optical permittivity there.", "definitions": "Permittivities are relative and at fixed strain, for one domain with classical ions at 0 K, and have no part from moving walls, hopping defects or carriers. a, b and c are the conventional axes of the ideal perovskite structure, as this cell deforms them. Where it shears them, values along a, b and c are along the three perpendicular directions that lie nearest to them. A mean is a third of the trace. A numerical range is for every force constant being 0.1 eV/Å² stiffer or softer, and a permittivity is given as over a value where a direction that carries a dipole is too flat to resolve. The permittivity between two fields is the change in electric displacement over the change in field, each applied to the relaxed cell. An axis's soft mode is the lowest transverse vibration that gives at least a tenth of the ions' permittivity along it, or else the one that gives most. Where several give about a tenth, a slight change in the forces can change which that is. A negative frequency is an imaginary one. A polar distortion is one that allows a polarisation which the ions on their ideal sites wouldn't, and may be only a dopant's off-centring. Shifts are from the nearest ideal sites, less the anions' mean shift. Their polarisation has no part from the electrons, and includes that of the atoms that move around a dopant or vacancy, which isn't ferroelectricity. Space groups hold within 0.012 Å, and coordinations are Hoppe's effective ones. A cell's framework is the bonds of the cations on Ti's sites, up to 1.3 times each one's mean length. The cell counts as its phase while it keeps most of the ideal framework's bonds, gains few others, and keeps roughly its shape, so it may be tilted, distorted, or rebuilt around a dopant.", "known_errors": ["Against measurements, where the first method is judged by marks that were set beforehand. In these checks alone, a cell with any polar distortion counts as having a 1/ε of 0, since none of the measured crystals is ferroelectric.", "1/ε of titanates and KTaO₃ at room temperature, in r²SCAN+rVV10, PBEsol and the LDA: 5 values are off by a mean 46%, 61% and 32%, or with signs −43%, −61% and −12% (mark 20%). That misses. Scored again afterwards, with each polar cell's own permittivity: 5 values are off by a mean 36%, 42% and 32%, or with signs −33%, −41% and −12%.", "1/ε of rutile, titanates and BaZrO₃ under 50 K, in r²SCAN+rVV10, PBEsol and the LDA: 6 values are off by a mean 32%, 49% and 31%, or with signs −27%, −49% and −2.7% (mark 20%). That misses.", "1/ε between undoped oxides or their axes, in r²SCAN+rVV10, PBEsol and the LDA: 20 changes are off by 23%, 24% and 26% of their mean size (mark 50%); the sign is right in 20, 20 and 20 of 20 (mark 80%). That passes. Scored again afterwards, with each polar cell's own permittivity: 20 changes are off by 24%, 26% and 26% of their mean size; the sign is right in 20, 19 and 20 of 20.", "1/ε with doping or alloying, in rutile, perovskites and MgO, where Al in rutile has only a sign, in r²SCAN+rVV10, PBEsol and the LDA: 7 changes are off by 132%, 122% and 136% of their mean size (mark 50%); the sign is right in 8, 5 and 7 of 10 (mark 80%). That misses. Scored again afterwards, with each polar cell's own permittivity: 7 changes are off by 62%, 72% and 63% of their mean size; the sign is right in 8, 6 and 7 of 10.", "Whether a crystal, alloy or strained film is ferroelectric when cold, in r²SCAN+rVV10, PBEsol and the LDA: it's right in 17, 15 and 17 of 19 (mark 80%). That passes.", "SrTiO₃'s permittivity between ±1 MV/cm at room temperature, from a fit that is probably extrapolated, and which of two directions in rutile a field lowers more, in r²SCAN+rVV10, PBEsol and the LDA: 1 value is off by 39%, 54% and 17%, or with signs 39%, 54% and 17% (mark 30%); the sign is right in 1, 1 and 1 of 1 (mark 100%). That misses.", "Undoped oxides' soft modes at room temperature, in r²SCAN+rVV10, PBEsol and the LDA: 11 values are off by a mean 17%, 27% and 15%, or with signs −14%, −27% and −9% (mark 15%). That misses.", "Undoped oxides' lattice constants at room temperature, in r²SCAN+rVV10, PBEsol and the LDA: 12 values are off by a mean 0.2%, 0.3% and 1.2%, or with signs −0.2%, −0.3% and −1.2% (mark 0.5%). That passes.", "Undoped oxides' optical permittivity, which for the first method is PBEsol's on its structure, in r²SCAN+rVV10, PBEsol and the LDA: 7 values are off by a mean 15%, 16% and 15%, or with signs 15%, 16% and 15% (mark 10%). That misses.", "Undoped oxides' gaps, mostly optical ones, in HSE06, the dielectric-dependent hybrid, r²SCAN+rVV10, PBEsol and the LDA: 18 values are off by a mean 8%, 6%, 29%, 42% and 40%, or with signs −2.6%, 3.0%, −29%, −42% and −40% (mark 10%); 11 changes are off by 38%, 20%, 38%, 48% and 43% of their mean size (mark 50%); the sign is right in 10, 11, 10, 9 and 10 of 11 (mark 80%). That passes.", "Undoped SrTiO₃ is slightly ferroelectric here in r²SCAN+rVV10 and PBEsol, but not in the LDA, so a change that undoes this can raise its permittivity. The real crystal isn't polar even when cold, because of its ions' quantum motion, which is left out here.", "A ferroelectric cell's permittivity is that of one frozen domain. So a dopant or strain that makes it more polar can lower it here, and yet raise it at room temperature, by bringing the Curie point nearer. No such permittivity has a check against measurements.", "A finer k-mesh moved a soft mode's force constant by up to 0.1 eV/Å² in rutile, anatase and SrTiO₃, which is about 3% of a permittivity of 100, and 30% of one of 1,000. Equivalent axes can differ by as much. Four cases were repeated whole on finer meshes, which moved their gaps by under 1%.", "In the first 63 repeats in Quantum ESPRESSO, with other potentials, PBEsol's 1/ε differed by a median 3%. Soft crystals differed more: KTaO₃'s permittivity was about 330 here and 2,500 there, and BaO's 109 and 75.", "A doped cell is one arrangement, and not an average over them. So the arrangement, and the cell's shape, can decide the sign of a change, and of a trend with the share.", "The learned potential slightly favours polar forms. Of the first 135 cells that were searched again from another seed, two ended lower, by 1 and 4 meV per formula unit. "], "doubts": ["Some of these results are doubtful; see the notes after them."], "static_permittivity_along_a_b_c": {"r²SCAN+rVV10": [381, 900, 408], "PBEsol": [225, 800, 237], "LDA": [1000, 345, 1000]}, "mean_static_permittivity": {"r²SCAN+rVV10": 560, "PBEsol": 420, "LDA": 780}, "principal_static_permittivities": {"r²SCAN+rVV10": [269, 520, 900], "PBEsol": [150, 308, 800], "LDA": [345, 1000, 1000]}, "optical_permittivity_along_a_b_c": {"PBEsol on the r²SCAN+rVV10 structure": [6.2, 6.33, 6.2], "PBEsol": [6.11, 6.3, 6.11], "LDA": [6.33, 6.4, 6.33]}, "along b (the most polarisable axis in PBEsol)": {"static_permittivity's_numerical_range": {"r²SCAN+rVV10": [660, 1750], "PBEsol": [580, "no upper bound"], "LDA": [309, 392]}, "permittivity_between_fields_of_±1_MV_per_cm": {"r²SCAN+rVV10": 223, "PBEsol": 231, "LDA": 184}, "polarisation_gained_in_each_field_uC_per_cm2": {"r²SCAN+rVV10": [21.67, 17.66], "PBEsol": [23.23, 17.53], "LDA": [16.21, 16.21]}, "energy_stored_in_each_field_J_per_cm3": {"r²SCAN+rVV10": [6.46, 5.95], "PBEsol": [6.79, 6.26], "LDA": [6.1, 6.1]}}, "soft_mode_along_a_b_c_per_cm": {"r²SCAN+rVV10": [57, 43, 57], "PBEsol": [60, 38, 60], "LDA": [41, 86, 41]}, "its_share_of_the_ions'_permittivity": {"r²SCAN+rVV10": [0.16, 0.32, 0.18], "PBEsol": [0.16, 0.33, 0.11], "LDA": [0.8, 0.86, 0.8]}, "the_cell's_lowest_and_highest_optical_vibration_per_cm": {"PBEsol": [38, 818]}, "gap_eV": {"r²SCAN+rVV10": 2.44, "PBEsol": 2.1, "LDA": 2.06, "HSE06": 3.55, "dielectric-dependent hybrid": 3.48}, "dielectric-dependent_hybrid's_share_of_exact_exchange": 0.16, "space_group": {"r²SCAN+rVV10": "P1, with a polar distortion", "PBEsol": "P1, with a polar distortion", "LDA": "P-4m2"}, "a_b_c_A": {"r²SCAN+rVV10": [3.883, 3.898, 3.882], "PBEsol": [3.878, 3.893, 3.877], "LDA": [3.833, 3.865, 3.833]}, "angles_deg": {"r²SCAN+rVV10": [90.0, 90.0, 90.0], "PBEsol": [90.0, 90.0, 90.0], "LDA": [90.0, 90.0, 90.0]}, "volume_per_formula_unit_A3": {"r²SCAN+rVV10": 58.76, "PBEsol": 58.53, "LDA": 56.8}, "mean_polar_shift_of_Ti_along_a_b_c_A": {"r²SCAN+rVV10": [-0.042, -0.008, 0.04], "PBEsol": [-0.057, -0.012, 0.055], "LDA": [0.0, 0.0, 0.0]}, "polarisation_of_the_ions'_shifts_by_formal_charges_uC_per_cm2": {"r²SCAN+rVV10": 8.8, "PBEsol": 12.3, "LDA": 0.0}, "mean_angle_at_the_anions_that_join_octahedra_deg": {"r²SCAN+rVV10": 169.6, "PBEsol": 167.9, "LDA": 167.4}, "what_explains_them_in_r²SCAN+rVV10": {"by_element": {"Sr": {"mean_bond_A": 2.718, "shortest_bond_A": 2.563, "coordination": 11.1, "largest_shift_A": 0.06, "mean_PBEsol_born_charge_along_a_b_c_e": [2.52, 2.56, 2.52]}, "Ca": {"mean_bond_A": 2.66, "shortest_bond_A": 2.47, "coordination": 10.4, "largest_shift_A": 0.09, "mean_PBEsol_born_charge_along_a_b_c_e": [2.48, 2.67, 2.48]}, "Ti": {"mean_bond_A": 1.95, "shortest_bond_A": 1.905, "coordination": 5.9, "largest_shift_A": 0.07, "mean_PBEsol_born_charge_along_a_b_c_e": [7.05, 7.23, 7.06]}, "O": {"largest_shift_A": 0.27, "mean_PBEsol_born_charge_along_a_b_c_e": [-3.19, -3.27, -3.19]}}, "framework's_bonds": {"ideal": 48, "lost": 0, "new": 0}, "valence_edge": {"over_the_mean_potential_at_the_oxygen_cores_eV": 122.15, "elements'_shares": {"O": 0.98}}, "conduction_edge": {"over_the_mean_potential_at_the_oxygen_cores_eV": 124.59, "elements'_shares": {"Ti": 0.93}}}, "changes": {"from": "perovskite SrTiO₃, stress-free", "1000 over the mean static permittivity": {"r²SCAN+rVV10": 0.3, "PBEsol": -0.7, "LDA": -0.2, "methods_agree_on_the_sign": "too close to tell"}, "the permittivity between fields of ±1 MV/cm along the most polarisable axis": {"r²SCAN+rVV10": -16.0, "PBEsol": -36.0, "LDA": -11.0, "methods_agree_on_the_sign": "yes"}, "the gap, in eV": {"r²SCAN+rVV10": 0.06, "PBEsol": -0.02, "LDA": 0.08, "HSE06": 0.06, "dielectric-dependent hybrid": 0.06, "methods_agree_on_the_sign": "too close to tell"}}, "r²SCAN+rVV10_structure": {"cell_A": [[7.766, -0.001, -0.002], [-0.001, 7.797, -0.001], [-0.002, -0.001, 7.764]], "fractional_positions": {"Sr": "0.9985 0.0032 0.0019; 0.9986 0.5051 0.0019; 0.9986 0.4995 0.5012; 0.4988 0.9997 0.0013; 0.4980 0.9963 0.5015; 0.4976 0.4998 0.0023; 0.4980 0.4943 0.5013", "Ca": "0.9936 0.9993 0.5059", "Ti": "0.2461 0.2474 0.2548; 0.2456 0.2482 0.7518; 0.2449 0.7511 0.2539; 0.2461 0.7504 0.7529; 0.7469 0.2483 0.2536; 0.7476 0.2489 0.7528; 0.7480 0.7504 0.2543; 0.7471 0.7498 0.7522", "O": "0.2250 0.2588 0.9980; 0.0019 0.2354 0.2792; 0.2605 0.0004 0.2390; 0.2775 0.2427 0.4984; 0.0020 0.2370 0.7177; 0.2586 0.0006 0.7565; 0.2752 0.7430 0.9979; 0.0017 0.7574 0.2227; 0.2431 0.5005 0.2577; 0.2207 0.7661 0.4982; 0.0017 0.7573 0.7734; 0.2441 0.5006 0.7389; 0.7781 0.2558 0.9981; 0.5022 0.2571 0.2248; 0.7444 0.0001 0.2427; 0.7266 0.2444 0.4984; 0.5022 0.2564 0.7726; 0.7466 0.0003 0.7526; 0.7274 0.7451 0.9980; 0.5020 0.7425 0.2751; 0.7606 0.5002 0.2551; 0.7823 0.7626 0.4982; 0.5020 0.7439 0.7219; 0.7596 0.5003 0.7414"}}, "notes_on_the_results": {"doubts": ["In r²SCAN+rVV10 and PBEsol a vibration that carries a dipole is so soft that the static permittivity along b (the most polarisable axis in PBEsol) is uncertain by more than 20%.", "The cell has a polar distortion in r²SCAN+rVV10 and PBEsol but not in the LDA, so their static permittivities lie on opposite sides of a polar instability.", "In PBEsol a field of 1 MV/cm seems to switch the cell to another polarisation or form, which may even lie slightly lower, so the permittivity between the fields includes that jump, and may not be reversible.", "In r²SCAN+rVV10 and PBEsol the cell is polar, so its permittivity may be a frozen ferroelectric's, and far from that at room temperature."]}, "run_times": ["a search with the learned potential PET-MAD, 3 runs (20 to 40 atoms): 93 to 385 s each on 16 vCPUs (AMD EPYC).", "PBEsol relaxation in VASP, 4 runs (40 atoms): 293 to 661 s each on 32 vCPUs (AMD EPYC, Intel Xeon).", "PBEsol forces on displaced atoms in VASP, 13 runs (40 atoms): 1,082 to 2,482 s each on 32 vCPUs (AMD EPYC, Intel Xeon).", "r²SCAN+rVV10 relaxation in VASP (40 atoms): 1,295 s on 32 vCPUs (Intel Xeon).", "PBEsol permittivity and Born charges by perturbation theory in VASP, 2 runs (40 atoms): 1,535 to 2,388 s each on 32 vCPUs (AMD EPYC, Intel Xeon).", "r²SCAN+rVV10 forces on displaced atoms in VASP, 7 runs (40 atoms): 877 to 1,274 s each on 32 vCPUs (AMD EPYC, Intel Xeon).", "r²SCAN+rVV10 relaxation under constant forces in VASP, 7 runs (40 atoms): 611 to 1,845 s each on 32 vCPUs (AMD EPYC, Intel Xeon).", "r²SCAN+rVV10 levels on a fine mesh in VASP (40 atoms): 830 s on 32 vCPUs (AMD EPYC).", "PBEsol relaxation under constant forces in VASP, 3 runs (40 atoms): 375 to 1,218 s each on 32 vCPUs (AMD EPYC).", "PBEsol levels on a fine mesh in VASP, 2 runs (40 atoms): 317 to 538 s each on 32 vCPUs (AMD EPYC, Intel Xeon).", "LDA relaxation in VASP (40 atoms): 951 s on 32 vCPUs (AMD EPYC).", "LDA forces on displaced atoms in VASP, 2 runs (40 atoms): 346 to 966 s each on 32 vCPUs (AMD EPYC, Intel Xeon).", "LDA permittivity and Born charges by perturbation theory in VASP (40 atoms): 1,680 s on 32 vCPUs (AMD EPYC).", "LDA relaxation under constant forces in VASP (40 atoms): 646 s on 32 vCPUs (AMD EPYC).", "LDA levels on a fine mesh in VASP (40 atoms): 850 s on 32 vCPUs (AMD EPYC).", "HSE06 single point in VASP, 3 runs (20 to 40 atoms): 371 to 1,078 s each on 32 vCPUs (AMD EPYC, Intel Xeon).", "dielectric-dependent hybrid single point in VASP (40 atoms): 986 s on 32 vCPUs (AMD EPYC).", "PBEsol relaxation in VASP, 4 runs (20 atoms): 103 to 316 s each on 16 vCPUs (AMD EPYC, Intel Xeon).", "PBEsol forces on displaced atoms in VASP, 4 runs (20 atoms): 582 to 1,289 s each on 16 vCPUs (AMD EPYC).", "r²SCAN+rVV10 relaxation in VASP, 3 runs (20 atoms): 293 to 1,237 s each on 16 vCPUs (AMD EPYC).", "PBEsol permittivity and Born charges by perturbation theory in VASP, 2 runs (20 atoms): 872 to 1,308 s each on 16 vCPUs (AMD EPYC).", "r²SCAN+rVV10 forces on displaced atoms in VASP, 6 runs (20 atoms): 498 to 1,066 s each on 16 vCPUs (AMD EPYC, Intel Xeon).", "LDA relaxation in VASP, 2 runs (20 atoms): 141 to 856 s each on 16 vCPUs (AMD EPYC).", "LDA forces on displaced atoms in VASP, 4 runs (20 atoms): 135 to 623 s each on 16 vCPUs (AMD EPYC).", "PBEsol levels on a fine mesh in VASP, 2 runs (20 atoms): 107 to 176 s each on 16 vCPUs (AMD EPYC, Intel Xeon)."]}